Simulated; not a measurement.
{"formula": "Ba2Cu2TeSF2", "space_group": "P4mm", "property": "Seebeck coefficient against doping and temperature", "of": {"carriers": "electrons"}, "method": {"name": "Boltzmann equation at a constant relaxation time, on r²SCAN's bands with spin–orbit coupling", "program": "The DFT code and BoltzTraP2 26.3.1", "known_error": "In our only tests with gaps over 1 eV in r²SCAN, on three oxides and TiCoSb, whose gaps reach 2.2 eV, it fell short of all 14 measured coefficients, typically by a third. Our checks add no k-points between the lines that a note describes, so a value can occasionally be off by several times what they show, above all where many bands cross near an edge, as in a supercell."}, "notes": ["Each mass is that of one parabolic band with as many electrons and the same conductivity or Seebeck coefficient.", "The values without an axis are for grains of all orientations side by side.", "While one sign of carrier conducts, the coefficient depends on how the relaxation time changes with energy, and not on its length. The second set of values has scattering in proportion to the density of states, which in doped crystals missed measurements by more, nearly always falling short, and sometimes had the wrong sign.", "Doping only moves the Fermi level in the static crystal's bands, which is crude at 10²¹ per cm³. Phonon drag and polarons are left out, and whether the crystal can be so doped or so heated isn't calculated.", "The remaining notes are on the crystal's structure and ground state.", "r²SCAN puts Cu's and Ag's filled d levels too high, so such a compound's gap is typically 0.6 to 1.1 eV too narrow, and can close."], "structure": {"cell": {"a": 4.242, "c": 9.36}, "sites": [["Ba", "1a", 0, 0, 0], ["Ba", "1b", 0.5, 0.5, 0.3331], ["Cu", "2c", 0.5, 0, 0.7016], ["Te", "1a", 0, 0, 0.5314], ["S", "1b", 0.5, 0.5, 0.8347], ["F", "2c", 0.5, 0, 0.1684]], "relaxed_in": "r²SCAN", "starting_structure": "a calculated one from the Open Quantum Materials Database"}, "values": {"net_doping_per_cm3": [1e+18, 1e+19, 1e+20, 1e+21], "seebeck_coefficient_microvolt_per_K": {"300 K": [-408, -218, -71, -41], "600 K": [-500, -304, -130, -75], "900 K": [-562, -365, -185, -103]}, "seebeck_coefficient_with_scattering_by_density_of_states_microvolt_per_K": {"300 K": [-362, -174, -38, 21], "600 K": [-446, -251, -81, 20], "900 K": [-496, -300, -116, 5]}, "seebeck_coefficient_by_axis_microvolt_per_K": {"a": {"300 K": [-409, -218, -72, -41], "600 K": [-501, -306, -132, -75], "900 K": [-564, -368, -187, -103]}, "c": {"300 K": [-408, -216, -58, -52], "600 K": [-485, -288, -104, -76], "900 K": [-536, -339, -155, -93]}}, "conductivity_over_relaxation_time_1e18_per_ohm_m_s": {"300 K": [0.065, 0.64, 5.9, 38], "600 K": [0.06, 0.6, 5.5, 37], "900 K": [0.055, 0.55, 5.1, 36]}, "conductivity_over_relaxation_time_by_axis_1e18_per_ohm_m_s": {"a": {"300 K": [0.088, 0.87, 8.0, 53], "600 K": [0.082, 0.82, 7.6, 52], "900 K": [0.076, 0.75, 7.1, 51]}, "c": {"300 K": [0.019, 0.19, 1.6, 7.5], "600 K": [0.016, 0.16, 1.4, 6.9], "900 K": [0.014, 0.13, 1.1, 6.3]}}, "undoped_seebeck_coefficient_microvolt_per_K": {"900 K": -356}, "undoped_seebeck_coefficient_with_scattering_by_density_of_states_microvolt_per_K": {"900 K": -725}, "undoped_seebeck_coefficient_by_axis_microvolt_per_K": {"a": {"900 K": -322}, "c": {"900 K": -918}}, "undoped_conductivity_over_relaxation_time_1e18_per_ohm_m_s": {"900 K": 0.00085}, "undoped_conductivity_over_relaxation_time_by_axis_1e18_per_ohm_m_s": {"a": {"900 K": 0.0012}, "c": {"900 K": 0.00015}}, "undoped_carriers_of_each_sign_per_cm3": {"900 K": 1.1e+16}, "fermi_level_above_the_conduction_band_bottom_eV": {"300 K": [-0.06, 0.01, 0.14, 0.49], "600 K": [-0.17, -0.05, 0.12, 0.46], "900 K": [-0.31, -0.13, 0.08, 0.43]}, "conductivity_mass_in_electron_masses": {"300 K": [0.43, 0.44, 0.48, 0.74], "600 K": [0.47, 0.47, 0.51, 0.76], "900 K": [0.51, 0.52, 0.55, 0.78]}, "seebeck_mass_in_electron_masses": {"300 K": [0.52, 0.52, 0.53, 1.4], "600 K": [0.53, 0.53, 0.54, 1.3], "900 K": [0.57, 0.57, 0.6, 1.2]}, "highest_power_factor_over_relaxation_time_1e10_W_per_m_K2_s": {"300 K": 6.5, "600 K": 21, "900 K": 38}, "doping_at_that_power_factor_per_cm3": {"300 K": 1e+21, "600 K": 1e+21, "900 K": 1e+21}, "seebeck_coefficient_at_that_power_factor_microvolt_per_K": {"300 K": -41, "600 K": -75, "900 K": -103}, "with_a_coefficient_of_at_least_100_microvolt_per_K": {"highest_power_factor_over_relaxation_time_1e10_W_per_m_K2_s": {"300 K": 3.6, "600 K": 9.4}, "doping_at_that_power_factor_per_cm3": {"300 K": 3e+19, "600 K": 9e+19}, "seebeck_coefficient_at_that_power_factor_microvolt_per_K": {"300 K": -136, "600 K": -140}}, "gap_of_these_bands_eV": 1.45}, "ground_state": {"method": "r²SCAN", "program": "dft", "energy_above_hull_meV_per_atom": 20, "magnetic_order": "none"}, "notes_on_the_results": {"notes": ["The bands have a gap of 1.45 eV, against a gap of 1.55 eV without spin–orbit coupling.", "Within 0.3 eV of their bottom, the conduction bands have minima at Γ (one valley).", "The sums count the calculated bands' states within 1.2 eV of the band edges, with BoltzTraP2's limit on the Fermi function's argument (fd._FD_XMAX) set to 60. For the second set, our script finds the mean squared velocity at each energy in bins of 0.005 meV, on up to eight randomly shifted k-meshes.", "BoltzTraP2 interpolated the bands from 437 k-points that symmetry leaves distinct, and misses further points near the edges by about 1 meV. The crystal's lattice planes lie up to 9.4 Å apart, so each k-point near a band edge was put on a line of 16 across the zone, at right angles to those planes. As a check, the sums were repeated with lines of half as many, and with a Fourier series that is smoother from one line to the next, each time with other random shifts. That changes the given tables of Seebeck coefficients and conductivities by 1% or less, with a coefficient's size taken as at least 86 μV/K and at most 500.", "The undoped values hang on the gap, and the coefficient above all on the assumption that electrons and holes have the same relaxation time. At 900 K they hold only for a perfect crystal, since a real one's defects can outnumber so few carriers. At 300 and 600 K so few carriers cross the gap that they aren't given.", "The highest power factor is sought among the dopings of 10¹⁷ to 10²¹ per cm³ that give the coefficient the carriers' own sign, and leave the Fermi level within 0.5 eV of the gap. At 300, 600 and 900 K it is still rising at one of those limits. At 300 and 600 K its coefficient is under 100 μV/K in size, so the carriers' own conduction of heat would leave a poor thermoelectric."]}, "run_times": {"this_property": ["r²SCAN+SOC single point with band energies, 3 runs (8 atoms, 64 k-points): from 8 s (bands at 40 k-points) to 34 s (bands at 75 k-points) on 16 vCPUs, summing to 72 s.", "r²SCAN+SOC single point with band energies, 2 runs (8 atoms, 64 k-points): 94 s (bands at 150 k-points) and 2.4 min (bands at 151 k-points) on 4 vCPUs (Intel Xeon).", "BoltzTraP2, band interpolation and Boltzmann transport, 3 runs (8 atoms, 14 bands): from 18 s to 19 s (both of those: 437 irreducible k-points) on 4 vCPUs (AMD EPYC), summing to 55 s.", "BoltzTraP2, band interpolation and search for valleys (8 atoms, 14 bands, 142 irreducible k-points): 2 s on 4 vCPUs (AMD EPYC).", "Together these used 39 vCPU-minutes."]}}